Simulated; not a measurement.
{"formula": "Hf2Zr3TiN6", "space_group": "C2/m", "property": "optical response and colour of a metal", "method": {"name": "r²SCAN", "program": "dft", "known_error": "In our tests on 21 metals, its reflectance near 633 nm missed the measured one by 4 percentage points in the median, but by 19 to 28 in copper, TiN and AuAl₂, and in an earlier test by 38 in VN."}, "notes": ["The spectrum is that of independent particles, without local fields or spin–orbit coupling. The free electrons' damping isn't calculated, but taken as 0.1 eV. The transitions between bands are smeared by 0.1 eV, and their lifetimes, which would smooth peaks and dips, are left out.", "A reflectance is a flat surface's at normal incidence, and the colour is that of its mirror reflection in daylight. They and ε are means over polarisations. The film is free-standing and has that mean ε, and the sunlight is AM1.5G. The sphere is far smaller than the wavelength, and a value for a range is a mean over photon energy.", "The lowest plasmon is taken as the first energy at which ε₁ rises through zero with an ε₂ under 2, or under 5 if that zero is sharp. The strongest peak of energy loss can lie far higher."], "structure": {"cell": {"a": 5.522, "b": 9.568, "c": 5.546, "beta": 109.34}, "sites": [["Hf", "4g", 0, 0.1661, 0], ["Zr", "2c", 0, 0, 0.5], ["Zr", "4h", 0, 0.3359, 0.5], ["Ti", "2b", 0, 0.5, 0], ["N", "4i", 0.2479, 0, 0.2388], ["N", "8j", 0.2451, 0.3342, 0.2384]], "relaxed_in": "r²SCAN", "starting_structure": "a calculated one from the Alexandria database"}, "values": {"unscreened_plasma_energy_of_free_electrons_eV": 7.03, "least_unscreened_plasma_energy_over_polarisations_eV": 6.89, "polarisation_of_plasmon_and_onset": "none, as they are those of the mean ε", "lowest_plasmon_eV": 3.27, "interband_onset_eV": null, "width_of_clear_window_above_plasmon_eV": 0.0, "reflectance_percent": {"450 nm": 63, "550 nm": 84, "633 nm": 89, "650 nm": 90}, "permittivity_at_633_nm": {"ε1": -13, "ε2": 3.0}, "interband_ε2": {"0.5 eV": 75, "0.75 eV": 19, "1 eV": 8.5, "1.25 eV": 5.0, "1.5 eV": 3.5, "2 eV": 2.3, "3 eV": 1.6, "5 eV": 4.2}, "plasmonic_quality_−ε1/ε2_at_633_nm": 4.3, "colour_CIELAB": {"L*": 93, "a*": -3, "b*": 16, "C*": 16}, "sunlight_absorbed_by_an_opaque_piece_percent": 16, "daylight_through_a_10_nm_film_percent": 62, "width_of_hyperbolic_range_eV": 0.0, "absorption_of_a_small_sphere_in_water_um2_per_um3": {"400 to 700 nm": 60, "700 to 1350 nm": 1.2}, "mean_interband_ε2_from_800_to_2500_nm": 15}, "ground_state": {"method": "r²SCAN", "program": "dft", "energy_above_hull_meV_per_atom": 57, "magnetic_order": "none"}, "notes_on_the_results": {"notes": ["The free electrons' plasma energy is 7.03 eV (7.2 at 52° from c, 7.0 at 33° from a and 6.9 along b). With the transitions between bands, the lowest plasmon lies at 3.27 eV, where the mean ε₁ rises through zero and ε₂, with the free electrons' part, is 1.6.", "The mean ε₂ of the transitions between bands is already over 1 at 0.3 eV, the lowest energy that is looked at, so no onset is given. It is over 1 at the plasmon, so no clear window, in which it would stay under 1, opens there.", "At 633 nm, depending on the polarisation, the reflectance runs from 88 to 91%, a contrast of 3 points.", "Between 0.5 and 5 eV, a small sphere of it in water absorbs with its most prominent peak at 2.73 eV, where its cross-section for each volume is 141 μm² per μm³ and ε is −3.6 + 2.0i for the polarisation that absorbs most. The sphere's plasmon needs ε₁ near −3.5 and a small ε₂.", "From 3.21 eV to 3.29 eV, ε₁ is negative for one polarisation and positive for another. But to count as hyperbolic it has to be larger in size than ε₂ in both, and no such range is 0.05 eV wide. Within that stretch it comes nearest at 3.25 eV, where ε is −0.24 + 1.5i nearly perpendicular to the bc plane and 0.24 + 1.8i at 4° from c."]}, "run_times": {"this_property": ["r²SCAN single point with independent-particle optics (12 atoms, 8×8×8 k-mesh, 144 bands, k·p interpolation between the k-points): 58 s on 16 vCPUs (AMD EPYC)."]}}